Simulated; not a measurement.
{"formula": "Sr3Zn3Si", "space_group": "C2/m", "property": "Bader charges", "method": {"name": "r²SCAN, with Bader's analysis of the density", "program": "our DFT code", "known_error": "In our tests on over 100 crystals, our DFT code's and VASP's mean charges of an element differed by 0.01 e in the median, and by about 0.3 e at most, in perchlorates, where our DFT code's match a calculation with all the electrons."}, "notes": ["Sites are numbered by element in the order of the structure's list, and are given only where an element's atoms differ by 0.05 e or more.", "A Bader charge is not an oxidation state: in a salt it's usually smaller, and in an alloy it also counts how the atoms share the space.", "Our own script averages the atoms' charges, and gives any maximum of the density on a bond between two like atoms of a non-metal or metalloid to those atoms.", "Electrons between the atoms, as in an electride, count as an atom's unless the density has a maximum there."], "values": {"mean_charges_e": {"Sr": 1.27, "Zn": -0.87, "Si": -1.2}, "charges_of_unlike_sites_e": {"Sr1": 1.3, "Sr2": 1.23, "Sr3": 1.27, "Zn1": -0.34, "Zn2": -1.21, "Zn3": -1.05}, "mean_basin_volumes_Å3": {"Sr": 22.5, "Zn": 31.2, "Si": 28.9}}, "structure": {"cell": {"a": 11.523, "b": 4.434, "c": 15.709, "beta": 108.88}, "sites": [["Sr", "4i", 0.0328, 0, 0.3939], ["Sr", "4i", 0.1035, 0, 0.919], ["Sr", "4i", 0.2578, 0, 0.2405], ["Zn", "4i", 0.3326, 0, 0.4628], ["Zn", "4i", 0.4051, 0, 0.9213], ["Zn", "4i", 0.4413, 0, 0.7619], ["Si", "4i", 0.2618, 0, 0.6103]], "relaxed_in": "r²SCAN", "starting_structure": "a calculated one from the Alexandria database"}, "ground_state": {"method": "r²SCAN", "program": "our DFT code", "energy_above_hull_meV_per_atom": 58, "magnetic_order": "none"}, "run_times": {"this_property": ["Our DFT code, r²SCAN single point with Bader charges (14 atoms, 288 k-points): 25 s on 16 vCPUs (AMD EPYC)."]}}